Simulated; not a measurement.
{"material": "amorphous Zr₆₄Si₃₆ oxide", "family": "amorphous high-κ oxides", "design": {"base": "Zr", "second": "Si", "second_percent": 36, "third": null, "third_percent": 0, "fourth": null, "fourth_percent": 0, "nitrogen": 0}, "nominal_atomic_percent": {"O": 66.67, "Si": 12.0, "Zr": 21.33}, "method": "One cell of this glass, which learned potentials quenched from the melt and DFT then relaxed. One cell's values scatter about the glass's. Springs kept the hot anions from pairing. So fast a quench leaves more disorder than a real glass has, and the composition may really crystallise or unmix. VASP then calculated the cells in r²SCAN+rVV10 at one k-point, without spin. A cell counts as relaxed if no force is over 0.15 eV/Å. A learned potential proposes how the ions follow a strain or a field, and directions in which it slides are pinned. That can leave one cell's modulus a fifth too high. The moduli are Voigt's averages, an upper bound. Neighbours are counted within 1.32 times the cation's usual distance to its three nearest anions, and their means are over the cations. The mean bond length averages each kind of bond's median. The formation energy is from the elements' crystals and molecules, whose runs had their own cutoff and k-meshes, with no correction. The electrons' responses are plain r²SCAN's. The spectrum is of independent electrons on a finer mesh, with the empty bands raised by HSE06's shift. Tauc's line is fitted where α is 30,000 to 200,000 per cm, and no gap is given where it ends well below the cells' lowest transitions. The index is at 633 nm, from ε∞ in a finite field, with that spectrum's dispersion.", "check_against_measurements": {"summary": "Against measurements on dense films and bulk glasses of oxides and oxynitrides, this method's mean error, and its root-mean-square error in a change, were: density 1% low and 5% (45 cases); Young's modulus 18% low and 21% (29 cases); index 1% high and 3% (34 cases); dielectric constant κ 3% low and 37% (76 cases); Tauc gap 13% low and 23% (31 cases, and 1 with no value). Over amorphous materials of all sorts, they were 1% high and 2% for 50 bond lengths, and 1% high and 13% for 53 coordination numbers. No formation energy or thermal conductivity was compared.", "properties": {"density": {"bar": "met", "least_change_taken_as_resolved": "12%"}, "Young's modulus": {"bar": "missed, with an error in a change of 21% (23% among films), against a bar of 11% and 64% for predicting no change", "least_change_taken_as_resolved": "26%"}, "refractive index": {"bar": "missed, with an error in a change of 4.1% among films, against a bar of 3.5% and 19% for predicting no change", "least_change_taken_as_resolved": "7%"}, "dielectric constant κ": {"bar": "missed, with an error in a change of 37% (45% among films), against a bar of 15% and 90% for predicting no change", "least_change_taken_as_resolved": "57%"}, "Tauc gap": {"bar": "missed, with an error in a change of 23%, against a bar of 9% and 39% for predicting no change", "least_change_taken_as_resolved": "26%"}, "mean bond length": {"bar": "missed, with an error in a change of 2.7% among films, against a bar of 2% and 22% for predicting no change", "least_change_taken_as_resolved": "4%"}, "mean coordination number": {"bar": "missed, with an error in a change of 13% (15% among films), against a bar of 10% and 69% for predicting no change", "least_change_taken_as_resolved": "17%"}}}, "known_limit": "In the comparison with measurements, five of nine films with much La or Zr had a calculated κ of 1.6 to 1.8 times the measured one, though two of LaLuO₃ had a third too little. So a rise in κ that comes from adding either may not be real.", "atoms_in_the_cell": {"O": 68, "Si": 12, "Zr": 22}, "density_g_per_cm3": 4.252, "youngs_modulus_gpa": 103.968, "mean_coordination": 5.324, "mean_bond_length_angstrom": 1.983, "formation_energy_ev_per_atom": -3.382, "static_dielectric_constant": 13.329, "refractive_index": 1.926, "tauc_gap_ev": 5.362, "bulk_modulus_gpa": 88.45, "shear_modulus_gpa": 39.862, "electronic_dielectric_constant": 3.608, "hse06_gap_between_levels_at_gamma_ev": 5.114, "failures": [], "structure_from_the_learned_potential": {"cubic_cell_side_angstrom": 11.031, "positions_angstrom": {"O": [[3.6, 4.122, 5.508], [1.077, 8.205, 3.406], [0.056, 8.778, 9.883], [2.714, 9.129, 1.184], [0.743, 1.647, 6.824], [6.72, 0.014, 8.266], [5.692, 3.522, 2.893], [5.442, 8.1, 6.931], [5.512, 10.437, 5.717], [5.611, 7.714, 1.836], [5.542, 1.876, 9.415], [1.489, 5.237, 10.561], [4.236, 10.803, 3.364], [9.835, 2.565, 10.531], [2.83, 8.227, 9.668], [5.241, 3.154, 7.364], [6.883, 6.256, 3.625], [2.274, 6.664, 5.664], [3.248, 0.067, 10.268], [7.956, 6.477, 6.643], [3.94, 5.982, 0.61], [10.556, 6.544, 5.7], [7.55, 2.196, 4.164], [4.755, 1.74, 1.405], [4.881, 8.04, 4.354], [1.036, 10.922, 8.743], [0.964, 6.706, 8.205], [1.361, 2.061, 4.252], [5.771, 7.576, 9.881], [0.355, 2.698, 1.766], [6.999, 0.206, 2.528], [7.781, 2.209, 6.816], [1.936, 0.721, 2.185], [10.97, 9.506, 6.915], [3.448, 5.148, 8.681], [9.756, 6.867, 2.998], [4.244, 5.808, 3.201], [7.779, 6.408, 0.69], [8.992, 4.801, 4.865], [9.492, 0.59, 8.643], [8.313, 8.395, 9.52], [1.55, 3.153, 8.995], [5.07, 1.967, 5.206], [5.552, 9.665, 0.247], [3.586, 3.516, 10.578], [0.418, 0.734, 10.962], [1.611, 10.2, 4.885], [0.352, 7.291, 0.996], [1.047, 5.646, 3.042], [8.519, 3.888, 1.807], [6.363, 4.357, 5.467], [2.41, 8.837, 6.914], [6.361, 5.537, 8.364], [0.621, 4.124, 5.523], [8.471, 9.6, 1.112], [8.473, 0.086, 5.41], [3.522, 0.541, 7.447], [9.912, 2.225, 5.137], [9.719, 4.355, 7.279], [2.767, 3.431, 2.599], [8.337, 9.111, 7.176], [7.41, 0.777, 0.012], [7.253, 8.716, 4.94], [9.692, 8.79, 4.853], [9.427, 0.961, 1.692], [7.569, 3.531, 9.122], [9.587, 5.558, 9.939], [6.073, 4.229, 0.148]], "Si": [[5.021, 3.497, 5.78], [2.428, 4.301, 9.701], [0.425, 2.473, 5.475], [10.485, 1.77, 0.793], [8.518, 9.562, 5.641], [8.091, 0.099, 1.366], [8.428, 1.683, 5.416], [10.296, 4.965, 5.919], [5.425, 6.954, 3.237], [1.644, 2.249, 2.652], [0.288, 6.991, 2.553], [5.665, 8.87, 5.514]], "Zr": [[6.96, 7.544, 8.154], [5.364, 0.915, 7.108], [7.656, 4.471, 7.147], [8.656, 6.969, 4.611], [5.038, 0.521, 10.902], [2.508, 10.074, 3.035], [7.253, 8.237, 0.297], [8.198, 4.625, 11.025], [2.764, 7.104, 7.876], [7.715, 1.472, 9.16], [2.551, 5.273, 4.27], [0.224, 1.719, 9.053], [0.141, 6.63, 10.146], [7.503, 4.122, 3.444], [5.299, 3.979, 9.327], [4.196, 7.875, 0.18], [0.813, 8.245, 5.5], [1.717, 9.951, 10.562], [9.86, 9.62, 8.555], [1.85, 10.793, 6.855], [5.539, 1.307, 3.239], [4.369, 4.185, 1.416]]}}, "structure_relaxed_by_dft": {"cubic_cell_side_angstrom": 11.025, "positions_angstrom": {"O": [[3.575, 4.103, 5.482], [1.081, 8.136, 3.446], [0.061, 8.819, 9.903], [2.696, 9.114, 1.201], [0.757, 1.642, 6.808], [6.718, 11.025, 8.304], [5.688, 3.519, 2.895], [5.429, 8.074, 6.917], [5.524, 10.437, 5.727], [5.615, 7.718, 1.832], [5.568, 1.896, 9.388], [1.491, 5.262, 10.555], [4.196, 10.831, 3.397], [9.782, 2.583, 10.52], [2.813, 8.24, 9.669], [5.242, 3.178, 7.349], [6.873, 6.255, 3.626], [2.277, 6.656, 5.691], [3.26, 0.069, 10.278], [7.965, 6.461, 6.649], [3.977, 5.984, 0.586], [10.55, 6.518, 5.709], [7.544, 2.193, 4.151], [4.792, 1.729, 1.382], [4.872, 8.051, 4.338], [1.068, 10.952, 8.752], [0.966, 6.758, 8.183], [1.354, 2.032, 4.221], [5.766, 7.593, 9.86], [0.349, 2.714, 1.753], [6.987, 0.18, 2.537], [7.755, 2.188, 6.809], [1.906, 0.688, 2.14], [10.972, 9.495, 6.954], [3.446, 5.158, 8.669], [9.749, 6.826, 3.022], [4.234, 5.814, 3.198], [7.754, 6.389, 0.676], [8.981, 4.777, 4.878], [9.487, 0.6, 8.609], [8.325, 8.365, 9.529], [1.536, 3.178, 8.978], [5.078, 1.97, 5.2], [5.56, 9.661, 0.249], [3.583, 3.52, 10.561], [0.38, 0.766, 10.934], [1.571, 10.184, 4.894], [0.344, 7.29, 1.014], [1.044, 5.578, 3.013], [8.522, 3.88, 1.799], [6.353, 4.368, 5.451], [2.445, 8.844, 6.895], [6.355, 5.546, 8.355], [0.628, 4.105, 5.516], [8.493, 9.584, 1.116], [8.475, 0.078, 5.39], [3.539, 0.568, 7.44], [9.905, 2.217, 5.136], [9.71, 4.312, 7.284], [2.79, 3.38, 2.564], [8.323, 9.112, 7.183], [7.427, 0.761, 0.009], [7.249, 8.703, 4.945], [9.695, 8.766, 4.88], [9.415, 0.972, 1.709], [7.576, 3.551, 9.106], [9.595, 5.582, 9.922], [6.082, 4.203, 0.14]], "Si": [[5.011, 3.503, 5.761], [2.424, 4.318, 9.694], [0.432, 2.455, 5.452], [10.447, 1.798, 0.791], [8.513, 9.554, 5.647], [8.089, 0.089, 1.379], [8.417, 1.675, 5.404], [10.292, 4.939, 5.927], [5.421, 6.954, 3.232], [1.643, 2.228, 2.618], [0.286, 6.945, 2.565], [5.657, 8.867, 5.513]], "Zr": [[6.953, 7.539, 8.16], [5.387, 0.928, 7.118], [7.643, 4.458, 7.138], [8.644, 6.957, 4.627], [5.064, 0.523, 10.866], [2.483, 10.054, 3.058], [7.25, 8.233, 0.309], [8.211, 4.614, 11.002], [2.795, 7.12, 7.891], [7.729, 1.491, 9.162], [2.539, 5.296, 4.282], [0.216, 1.741, 9.013], [0.15, 6.668, 10.139], [7.5, 4.124, 3.434], [5.294, 4.0, 9.311], [4.185, 7.896, 0.181], [0.805, 8.23, 5.538], [1.696, 9.999, 10.606], [9.831, 9.619, 8.572], [1.868, 10.782, 6.867], [5.533, 1.305, 3.236], [4.375, 4.178, 1.408]]}}, "run_times": ["melt and quench on the learned potential PET-MAD-S 1.6 (with VASP's single points, to correct its pressure), 6 runs (99 to 102 atoms): 3,391 to 7,333 s each on 4 vCPUs (AMD EPYC, Intel Xeon).", "r²SCAN+rVV10 relaxation in VASP, 6 runs (99 to 102 atoms): 385 to 1,460 s each on 16 vCPUs (AMD EPYC).", "r²SCAN response to a field in VASP, 4 runs (99 to 102 atoms): 838 to 2,083 s each on 16 vCPUs (AMD EPYC, Intel Xeon).", "r²SCAN+rVV10 force constants in VASP, 4 runs (99 to 102 atoms): 378 to 814 s each on 16 vCPUs (AMD EPYC, Intel Xeon).", "r²SCAN+rVV10 elastic constants in VASP, 6 runs (99 to 102 atoms): 759 to 1,313 s each on 16 vCPUs (AMD EPYC).", "HSE06 levels in VASP, 4 runs (99 to 102 atoms): 153 to 330 s each on 16 vCPUs (AMD EPYC, Intel Xeon).", "r²SCAN optical spectrum in VASP, 4 runs (99 to 102 atoms): 427 to 929 s each on 16 vCPUs (AMD EPYC, Intel Xeon)."]}